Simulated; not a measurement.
{"formula": "Mg2Pd2Sn", "space_group": "P4/mbm", "property": "orbital make-up of the electronic states", "method": {"name": "r²SCAN, with Löwdin's projections of the states", "program": "our DFT code", "known_error": "In our tests on 61 crystals, our DFT code and VASP agreed within 0.05 eV on a centre and 1 point on a share nine times in ten, but another choice of orbitals often changes a share by 10 to 60% of itself, and typically moves a centre by 0.1 eV, or by 0.3 for an early metal's d and 0.7 for a metal's p."}, "notes": ["Our DFT code projects the states on free atoms' orbitals, made orthogonal by Löwdin's method, and our own script averages over energy, so counts and shares are approximate.", "A shell's centre is the mean energy of the middle 80% of its filled states, over all its element's atoms, and its marks are the means around their 10% and 90% points. Its count includes its share of the bonds, so a formally empty shell has one too.", "Energies are from the Fermi level, and states are counted down to −12 eV, or −17 for Sn 5s and Sn 5p. A shell may have gaps between its marks, so its centre is a mean and needn't be a level. Weight in a distant band can pull a mark far out, and the centre too.", "Densities of states are of both spins, and are converged to about 5%, except beside narrow peaks and in dips. Those at the Fermi level are averaged over about 0.1 eV, so beside a steep edge they take in its tail.", "The rest of the states lies in shells that aren't named, such as most elements' outer s, or in no orbital, as between the atoms. Most metals' empty p shells aren't projected on, so their neighbours' counts and shares take in part of that weight.", "These states are calculated without spin–orbit coupling, which would split Sn 5p."], "values": {"filled_shells": {"Pd 4d": {"electrons_per_atom": 9.6, "centre_eV": -3.22, "lower_mark_eV": -4.4, "upper_mark_eV": -2.0}, "Sn 5s": {"electrons_per_atom": 1.6, "centre_eV": -7.45, "lower_mark_eV": -9.5, "upper_mark_eV": -2.0}, "Sn 5p": {"electrons_per_atom": 3.1, "centre_eV": -3.17, "lower_mark_eV": -6.0, "upper_mark_eV": -0.5}}, "states_at_the_fermi_level_per_eV_per_atom": 0.31, "mean_states_per_eV_per_atom_in_ranges_from_the_fermi_level": {"−1.5 to 0 eV": 0.43, "−0.3 to 0 eV": 0.35, "0 to 0.3 eV": 0.28, "0 to 1.5 eV": 0.28}, "shares_at_the_fermi_level_percent": {"Sn 5p": 38, "Pd 4d": 19, "Sn 5s": 4, "the rest": 39}, "states_at_the_fermi_level_per_eV_per_atom_of_its_element": {"Pd 4d": 0.15, "Sn 5s": 0.067, "Sn 5p": 0.59}}, "structure": {"cell": {"a": 7.309, "c": 3.345}, "sites": [["Mg", "4g", 0.1521, 0.6521, 0], ["Pd", "4h", 0.3567, 0.8567, 0.5], ["Sn", "2b", 0, 0, 0.5]], "relaxed_in": "r²SCAN", "starting_structure": "a calculated one from the Alexandria database"}, "ground_state": {"method": "r²SCAN", "program": "our DFT code", "energy_above_hull_meV_per_atom": 64, "magnetic_order": "none"}, "notes_on_the_results": {"notes": ["Within 1.5 eV of the Fermi level the density of states, per eV and atom and averaged over about 0.1 eV, is highest (0.55) at −1.25 eV. Within 1.5 eV of the Fermi level it is lowest (0.25) at +0.90 eV."]}, "run_times": {"this_property": ["Our DFT code, r²SCAN single point with density of states (10 atoms, 275 k-points, 1,620-point k-mesh for the density of states): 15 s on 16 vCPUs (AMD EPYC)."]}}